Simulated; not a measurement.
{"formula": "CoPt5", "space_group": "Amm2", "property": "magnetic moments under pressure", "method": {"name": "r²SCAN, from cells of slightly less and more volume with the shape and atoms relaxed, at 0 K", "program": "dft", "known_error": "In our tests of r²SCAN on three strongly magnetic metals, the net moment's fall with pressure was within 12% of the measured one in two of them, but three times too small in YFe₂, and in 29 crystals whose d ln m/d ln V was 1 or more, another meta-GGA found no magnetic order in half, and typically differed by a factor of two in the rest."}, "notes": ["The values leave out spin–orbit coupling.", "The remaining notes are on the crystal's structure and ground state.", "r²SCAN puts the magnetic metals Cr, Fe and Co too low in energy beside many of their compounds, so one that has been made can seem unstable, most of all where that element is among its competing phases.", "r²SCAN can give a metal moments that are too large, or that the real one lacks, and can choose the wrong order."], "caution": "Some of these results are doubtful; see the notes after them.", "structure": {"cell": {"a": 4.639, "b": 2.727, "c": 14.183}, "sites": [["Co", "2a", 0, 0, 0], ["Pt", "2a", 0, 0, 0.3386], ["Pt", "2a", 0, 0, 0.6567], ["Pt", "2b", 0.5, 0, 0.1311], ["Pt", "2b", 0.5, 0, 0.4642], ["Pt", "2b", 0.5, 0, 0.7994]], "relaxed_in": "r²SCAN", "starting_structure": "a calculated one from the Alexandria database"}, "values": {"log_moment_slope_with_log_volume": -0.33, "hydrostatic_bulk_modulus_GPa": 211}, "ground_state": {"method": "r²SCAN", "program": "dft", "energy_above_hull_meV_per_atom": 74, "magnetic_order": "antiferromagnetic"}, "notes_on_the_results": {"notes": ["With 2% less and more volume (steps of 0.02 in ln V), and the shape and atoms relaxed, in the same magnetic order, the pressure changes by +4.44 and −4.01 GPa, which is a bulk modulus of 211 GPa. Each 1% of volume changes a by 0.53%, b by 0.14% and c by 0.33%.", "The integral of the spin density's size, which is 0.55 μB per atom, changes by +0.92% when squeezed and by −0.42% when stretched, so d ln m/d ln V is −0.33.", "Its elastic constants didn't settle whether the structure is mechanically stable, and these results are for it with its symmetry kept.", "The remaining notes are on the crystal's structure and ground state.", "Another structure of this formula, one from Alexandria in space group P4/mmm, lies 41 meV per atom below the crystal."]}, "run_times": {"this_property": ["r²SCAN relaxation in a fixed cell, 8 runs (12 atoms, 486 k-points, spin-polarised): from 41 s (2 steps) to 4.0 min (5 steps) on 16 vCPUs, summing to 22 min."]}}